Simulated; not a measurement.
{"formula": "Sc4MgAg5", "space_group": "P4/mmm", "property": "Bader charges", "method": {"name": "r²SCAN, with Bader's analysis of the density", "program": "our DFT code", "known_error": "In our tests on over 100 crystals, our DFT code's and VASP's mean charges of an element differed by 0.01 e in the median, and by about 0.3 e at most, in perchlorates, where our DFT code's match a calculation with all the electrons."}, "notes": ["A Bader charge is not an oxidation state: in a salt it's usually smaller, and in an alloy it also counts how the atoms share the space.", "Our own script averages the atoms' charges, and gives any maximum of the density on a bond between two like atoms of a non-metal or metalloid to those atoms.", "Electrons between the atoms, as in an electride, count as an atom's unless the density has a maximum there."], "values": {"mean_charges_e": {"Sc": 1.55, "Mg": 1.52, "Ag": -1.54}, "mean_basin_volumes_Å3": {"Sc": 12.0, "Mg": 6.7, "Ag": 28.2}}, "structure": {"cell": {"a": 3.397, "c": 16.974}, "sites": [["Sc", "2g", 0, 0, 0.1966], ["Sc", "2g", 0, 0, 0.3988], ["Mg", "1a", 0, 0, 0], ["Ag", "1d", 0.5, 0.5, 0.5], ["Ag", "2h", 0.5, 0.5, 0.0969], ["Ag", "2h", 0.5, 0.5, 0.2971]], "relaxed_in": "r²SCAN", "starting_structure": "a calculated one from the Alexandria database"}, "ground_state": {"method": "r²SCAN", "program": "our DFT code", "energy_above_hull_meV_per_atom": 11, "magnetic_order": "none"}, "run_times": {"this_property": ["Our DFT code, r²SCAN single point with Bader charges (10 atoms, 400 k-points): 30 s on 4 vCPUs (AMD EPYC)."]}}